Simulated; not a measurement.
{"formula": "ScFe2B6", "space_group": "Immm", "property": "electric field gradients and quadrupole couplings", "method": {"name": "r²SCAN", "program": "dft", "known_error": "In our tests on 74 crystals, none a known magnet or with a U, 83 quadrupole couplings lay typically 10% from the measured ones, but small ones can be far off, and in four salts with nearly degenerate d orbitals Fe's Mössbauer splittings were mostly 1.6 to 3 times too large."}, "notes": ["The gradients are for atoms at rest. Vzz is the tensor's principal value of largest size. A coupling is the size of eQVzz/h, for the isotope's tabulated quadrupole moment Q (Stone, IAEA, INDC(NDS)-0833, 2021). A site's number counts its element's sites in the structure's order.", "The gradients are those of the magnetic state, whose order, uneven filling of the orbitals or slight distortion can give a site a gradient or an asymmetry that the structure's symmetry forbids. Where it makes a site's atoms differ, the largest is given. An NQR line leaves out the hyperfine field of that order, which would split it.", "The remaining notes are on the crystal's structure and ground state.", "r²SCAN puts the magnetic metals Cr, Fe and Co too low in energy beside many of their compounds, so one that has been made can seem unstable, most of all where that element is among its competing phases.", "r²SCAN can give a metal moments that are too large, or that the real one lacks, and can choose the wrong order."], "caution": "Some of these results are doubtful; see the notes after them.", "values": {"sites": {"Sc": {"Vzz_1e21_V_per_m2": 2.07, "asymmetry": 0.96, "isotope": "45Sc", "quadrupole_coupling_size_MHz": 11.0, "highest_NQR_line_MHz": 2.12}, "Fe": {"Vzz_1e21_V_per_m2": -4.8, "asymmetry": 0.48}, "B1": {"Vzz_1e21_V_per_m2": 0.75, "asymmetry": 0.91, "Vzz_axis": "along a", "isotope": "11B", "quadrupole_coupling_size_MHz": 0.735, "highest_NQR_line_MHz": 0.415}, "B2": {"Vzz_1e21_V_per_m2": 1.01, "asymmetry": 0.75, "isotope": "11B", "quadrupole_coupling_size_MHz": 0.996, "highest_NQR_line_MHz": 0.542}}}, "structure": {"cell": {"a": 3.022, "b": 6.098, "c": 8.266}, "sites": [["Sc", "2a", 0, 0, 0], ["Fe", "4j", 0.5, 0, 0.346], ["B", "4h", 0, 0.1518, 0.5], ["B", "8l", 0, 0.2437, 0.3069]], "relaxed_in": "r²SCAN", "starting_structure": "a calculated one from the Alexandria database"}, "ground_state": {"method": "r²SCAN", "program": "dft", "energy_above_hull_meV_per_atom": 73, "magnetic_order": "antiferromagnetic"}, "notes_on_the_results": {"notes": ["By Löwdin's projections, B1's p orbital along the axis of Vzz holds 0.88 electrons, and the two across it 0.91 each on average; B2's p orbital along the axis of Vzz holds 0.84 electrons, and the two across it 0.90 each on average. These counts move charge from anions to cations, so they compare only between sites with like neighbours, and to about 0.03 electron. In our tests an imbalance of under 0.2 electron followed the gradient poorly.", "At Sc and Fe, a coarser mesh of k-points may change the gradient by up to a quarter, or by 0.04 × 10²¹ V/m² where it is small.", "Where the asymmetry is near 1, Vzz's sign and axis say little."]}, "run_times": {"this_property": ["r²SCAN single point with electric field gradients, 2 runs (18 atoms, spin-polarised): 1.7 min (576 k-points) and 1.9 min (1,470 k-points) on 16 vCPUs (Intel Xeon).", "r²SCAN single point (18 atoms, 576 k-points, spin-polarised): 1.8 min on 16 vCPUs (Intel Xeon).", "Together these used 86 vCPU-minutes."]}}